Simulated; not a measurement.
{"formula": "Nb3Ir2In3", "space_group": "P-62m", "property": "Mössbauer parameters", "of": {"nucleus": "193Ir"}, "method": {"name": "r²SCAN", "program": "dft", "known_error": "These runs use's own PAW data, which differ from the ground state's."}, "notes": ["Spin–orbit coupling is left out, which can move the gradients at and beside Ir and In. In our tests it moved some heavy elements' by next to nothing, and Bi's in Bi₂Se₃ by over half."], "structure": {"cell": {"a": 7.595, "c": 2.935}, "sites": [["Nb", "3f", 0.3976, 0, 0], ["Ir", "2d", "1/3", "2/3", 0.5], ["In", "3g", 0.7595, 0, 0.5]], "relaxed_in": "r²SCAN", "starting_structure": "a calculated one from the Alexandria database"}, "values": {"sites": {"Ir": {"isomer_shift_mm_per_s": 1.15, "quadrupole_splitting_mm_per_s": -0.48, "Vzz_1e21_V_per_m2": -3.1, "asymmetry": 0, "Vzz_axis": "along c (towards a neighbouring Ir)"}}}, "ground_state": {"method": "r²SCAN", "program": "dft", "energy_above_hull_meV_per_atom": 53, "magnetic_order": "none"}, "notes_on_the_results": {"notes": ["The parameters are for atoms at rest. Velocities are for the γ ray of 73 keV. The splitting has the sign of eQVzz, for the ground level's tabulated quadrupole moment Q of +751 mb (Stone, IAEA, INDC(NDS)-0833, 2021).", "By Löwdin's projections in the DFT code, Ir's d orbitals hold 7.92 electrons, and dxy + dx²−y² − (dxz + dyz)/2 − dz² is +0.10, with z along the axis of Vzz. These counts move charge from anions to cations, so they compare only between sites with like neighbours, and to about 0.03 electron. A positive imbalance makes Vzz more positive, but uneven p orbitals, which aren't counted, often outweigh it.", "The isomer shift is against Ir metal, from the density at the nucleus by a straight line that is fitted to the measured shifts of 7 sites. So few sites make the known error itself unsure, and five of them are complex ions, which we calculated in salts of our own choice."]}, "run_times": {"this_property": ["r²SCAN single point with electric field gradients (8 atoms, 3,388 k-points): 88 s on 4 vCPUs (Intel Xeon).", "r²SCAN single point with electric field gradients on a coarser k-mesh as a check (8 atoms, 1,782 k-points): 76 s on 4 vCPUs (Intel Xeon).", "r²SCAN single point (8 atoms, 833 k-points): 41 s on 4 vCPUs (Intel Xeon).", "Together these used 14 vCPU-minutes."]}}